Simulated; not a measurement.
{"formula": "C12H11Cl2MnN5O", "space_group": "Cc", "property": "relaxed structure and formation energy", "method": {"name": "r²SCAN+rVV10", "program": "dft", "known_error": "On molecular and organic crystals with hydrogen in our tests, none with a Hubbard U, it put 14 formation energies 0.1 eV per atom below their measured enthalpies, and made volumes 5% too small, on average. Its competing phases and elements may have used any of our builds. Put on one zero, their energies agreed within 0.13 meV per atom in nine of ten, but about one magnetic run in fifty ended in another state."}, "notes": ["The hull is built from a list of measured and predicted phases of these elements, in the same method. Most of those were relaxed by a learned potential and then loosely by DFT, which in a few left the potential's cell as it was.", "In our tests the cohesive energies of 22 transition metals missed by 0.4 eV per atom on average, and a compound carries its elements' errors in proportion.", "The formation energy leaves out zero-point energy, which matters with so much hydrogen, and in our tests those of compounds rich in N–H bonds lay 0.06 to 0.19 eV per atom below their measured enthalpies.", "The cohesive energy is relative to free atoms, and not to free molecules.", "An organic compound can lie far above the hull and still keep, since its bonds change only over high barriers.", "The groups are judged by their atoms' distances, and leave out bonds to metals.", "A label such as C1 counts that element's sites, in the structure's order.", "Our list of phases has no other structure of this formula, so none was compared.", "Without a U, the gap in r²SCAN+rVV10 of a compound with moments on an open d shell can be several times too narrow.", "r²SCAN+rVV10 can choose the wrong magnetic order, or give one to a crystal that really has none."], "caution": "Some of these results are doubtful; see the notes after them.", "values": {"formation_energy_eV_per_atom": -0.194, "energy_above_hull_meV_per_atom": 251, "cohesive_energy_eV_per_atom": 4.92, "band_gap_eV": 1.16, "gap_is_direct": false, "least_direct_gap_eV": 1.31, "density_g_per_cm3": 1.76, "volume_Å3_per_atom": 10.8, "magnetic_order": "ferromagnetic", "kind_of_order_is_decided_in_this_method": false, "net_moment_μB_per_formula_unit": 5.0, "covalent_groups_of_non_metals_per_formula_unit": {"C12H11N5O": 1}, "dimensions_of_bonding": 0, "is_polar": true, "nearest_neighbours_Å": {"N–H": 1.02, "C–H": 1.08, "C–O": 1.24, "C–N": 1.29, "C–C": 1.38, "Mn–O": 2.15, "Mn–Cl": 2.31}, "neighbours": {"Mn": "1 O at 2.15 Å, 2 N at 2.21 Å and 2 Cl at 2.31 and 2.32 Å", "C1 and C5": "1 H at 1.08 Å and 2 C at 1.38 to 1.40 Å (C–C–C 119°)", "C2, C7, C8, C10 and C11": "1 H at 1.09 Å, 1 N at 1.33 to 1.34 Å and 1 C at 1.39 to 1.40 Å (N–C–C 121 to 123°)", "C3 and C6": "1 N at 1.29 to 1.35 Å and 2 C at 1.40 to 1.48 Å", "C4": "3 H (2 at 1.09 and 1 at 1.10 Å) and 1 C at 1.48 Å", "C9": "3 C (2 at 1.40 and 1 at 1.47 Å)", "C12": "1 O at 1.24 Å, 1 N at 1.36 Å and 1 C at 1.47 Å", "O": "1 C at 1.24 Å and 1 Mn at 2.15 Å (C–O–Mn 118°)", "N1": "1 C at 1.29 Å, 1 N at 1.35 Å (C–N–N 123°) and 1 Mn at 2.21 Å", "N2": "2 C at 1.33 and 1.35 Å (118° apart) and 1 Mn at 2.21 Å", "N3 and N4": "2 C at 1.33 to 1.34 Å (117 to 118° apart)", "N5": "1 H at 1.02 Å, 1 N at 1.35 Å and 1 C at 1.36 Å (N–N–C 115°)", "H1, H2, H3, H4, H5, H6, H7, H8, H9 and H10": "1 C at 1.08 to 1.10 Å", "H11": "1 N at 1.02 Å, facing 1 Cl at 2.32 Å (N–H···Cl 145°)", "Cl1 and Cl2": "1 Mn at 2.31 to 2.32 Å"}, "lowest_mixture_of_other_formulas": [{"formula": "C", "share_of_atoms": 0.332}, {"formula": "NH4Cl", "space_group": "P-43m", "share_of_atoms": 0.281, "formation_energy_eV_per_atom": -0.706, "structure_is_from": "the Materials Project"}, {"formula": "C3H6N6", "space_group": "P2_1/c", "share_of_atoms": 0.215, "formation_energy_eV_per_atom": -0.23}, {"formula": "Mn(NH3)2Cl2", "space_group": "C2/m", "share_of_atoms": 0.086, "formation_energy_eV_per_atom": -0.808, "structure_is_from": "the Materials Project"}, {"formula": "Mn3O4", "space_group": "I4_1/amd", "share_of_atoms": 0.055, "formation_energy_eV_per_atom": -2.125}, {"formula": "NH3", "space_group": "P2_13", "share_of_atoms": 0.031, "formation_energy_eV_per_atom": -0.365, "structure_is_from": "the Materials Project"}], "energy_above_that_mixture_meV_per_atom": 251}, "structure": {"cell": {"a": 13.983, "b": 7.252, "c": 14.326, "beta": 107.81}, "sites": [["Mn", "4a", 0.0008, 0.1834, 0.0019], ["C", "4a", 0.1063, 0.301, 0.6306], ["C", "4a", 0.1155, 0.2191, 0.7208], ["C", "4a", 0.1351, 0.2549, 0.2149], ["C", "4a", 0.1734, 0.2958, 0.3214], ["C", "4a", 0.1909, 0.3175, 0.6005], ["C", "4a", 0.2053, 0.2308, 0.1574], ["C", "4a", 0.2262, 0.1489, 0.01], ["C", "4a", 0.2837, 0.1679, 0.7504], ["C", "4a", 0.2824, 0.2513, 0.662], ["C", "4a", 0.3078, 0.2706, 0.1937], ["C", "4a", 0.3281, 0.1905, 0.0472], ["C", "4a", 0.3719, 0.2664, 0.6295], ["O", "4a", 0.3647, 0.2971, 0.5422], ["N", "4a", 0.0424, 0.2395, 0.1612], ["N", "4a", 0.1656, 0.1707, 0.0647], ["N", "4a", 0.2023, 0.1521, 0.7794], ["N", "4a", 0.3687, 0.252, 0.1385], ["N", "4a", 0.464, 0.2435, 0.697], ["H", "4a", 0.0345, 0.3505, 0.5845], ["H", "4a", 0.0505, 0.2065, 0.7467], ["H", "4a", 0.1965, 0.4407, 0.3328], ["H", "4a", 0.1175, 0.271, 0.3587], ["H", "4a", 0.1869, 0.381, 0.5309], ["H", "4a", 0.1938, 0.1021, 0.935], ["H", "4a", 0.2394, 0.2115, 0.3561], ["H", "4a", 0.3417, 0.3209, 0.2679], ["H", "4a", 0.3519, 0.1073, 0.7988], ["H", "4a", 0.3766, 0.1758, 0.0012], ["H", "4a", 0.4737, 0.246, 0.7707], ["Cl", "4a", 0.463, 0.4261, 0.9011], ["Cl", "4a", 0.498, 0.0627, 0.4038]], "relaxed_in": "r²SCAN+rVV10", "before_relaxation": {"source": "a measured one from the Crystallography Open Database", "space_group": "Cc", "cell": {"a": 14.104, "b": 7.495, "c": 14.583, "beta": 107.05}, "sites": [["Mn", "4a", 0, 0.1993, 0], ["C", "4a", 0.109, 0.2908, 0.6305], ["C", "4a", 0.1169, 0.2257, 0.721], ["C", "4a", 0.1314, 0.2515, 0.213], ["C", "4a", 0.1653, 0.285, 0.3181], ["C", "4a", 0.1921, 0.3042, 0.6013], ["C", "4a", 0.204, 0.2341, 0.1572], ["C", "4a", 0.2285, 0.1817, 0.0117], ["C", "4a", 0.2834, 0.1881, 0.7525], ["C", "4a", 0.2827, 0.2537, 0.6638], ["C", "4a", 0.3048, 0.2588, 0.1957], ["C", "4a", 0.3286, 0.2077, 0.0515], ["C", "4a", 0.3723, 0.2651, 0.6306], ["O", "4a", 0.3656, 0.2871, 0.5452], ["N", "4a", 0.0409, 0.2365, 0.1597], ["N", "4a", 0.1662, 0.1947, 0.0637], ["N", "4a", 0.2035, 0.174, 0.7819], ["N", "4a", 0.3683, 0.2453, 0.1431], ["N", "4a", 0.4623, 0.2514, 0.6965], ["H", "4a", 0.0477, 0.3251, 0.5898], ["H", "4a", 0.0599, 0.2174, 0.7404], ["H", "4a", 0.1347, 0.3919, 0.3322], ["H", "4a", 0.1469, 0.1861, 0.3511], ["H", "4a", 0.1882, 0.3466, 0.5404], ["H", "4a", 0.2041, 0.1543, 0.9468], ["H", "4a", 0.236, 0.2988, 0.3388], ["H", "4a", 0.3298, 0.2859, 0.2605], ["H", "4a", 0.3438, 0.1515, 0.794], ["H", "4a", 0.3699, 0.1984, 0.0124], ["H", "4a", 0.4673, 0.2273, 0.7525], ["Cl", "4a", 0.4687, 0.4502, 0.9009], ["Cl", "4a", 0.4895, 0.0435, 0.4086]]}}, "measured": ["The calculation began from the structure of COD 2019786 (Liu et al., Acta Crystallographica C, 2015, doi:10.1107/S2053229615000698)."], "notes_on_the_results": {"notes": ["DFT reaches this structure both by itself and after a learned potential has taken the relaxation's first steps. No distortion of lower symmetry was looked for, except any that an order of spins or orbitals brings, so the crystal may be unstable against one.", "Another state ties with parallel spins, which are shown by convention.", "Its volume ends 6% smaller than in the measured structure from which it began. The calculation leaves out thermal and zero-point expansion.", "The strongest bonds, judged by their lengths, form separate MnC₁₂ON₅H₁₁Cl₂ groups, and the shortest contact between those is H–H at 2.17 Å. Between atoms other than H it is C–N at 3.15 Å.", "The formation energy is relative to antiferromagnetic δ-Mn (lower in r²SCAN+rVV10 than its usual form), graphite, O₂ molecules, N₂ molecules, H₂ molecules and Cl₂ molecules.", "The magnetic order is undecided, since the lowest states are too close to rank with confidence. The spins lie 7.3 Å or more apart and hardly couple, so they would be paramagnetic at all but the lowest temperatures.", "The gap depends on the order: in r²SCAN+rVV10 and on the same k-points, another state, with opposed spins and no net moment, has a gap that is 0.09 eV wider.", "The band gap runs from the top of the valence bands at the zone-boundary point k = (1, 0, 0) in the majority spin to the bottom of the conduction bands at Γ in the other. The least direct gap within one spin lies at Γ. Here k is in the reciprocal axes of the conventional cell."]}, "run_times": {"relaxation_and_ground_state": ["The learned potential PET-OMat, first guess at the structure, which DFT may not use (64 atoms): 31 s on 4 vCPUs (Intel Xeon).", "r²SCAN+rVV10 single point, 13 runs (spin-polarised): from 10 s (64 atoms, 15 k-points, light settings) to 41 s (128 atoms, 9 k-points, light settings) on 16 vCPUs, summing to 4.9 min.", "r²SCAN+rVV10 relaxation, 6 runs (spin-polarised): from 16 s (64 atoms, 15 k-points, 2 steps) to 2.9 min (64 atoms, 15 k-points, 18 steps) on 16 vCPUs, summing to 9.4 min.", "r²SCAN+rVV10 single point with band energies, 2 runs (64 atoms, 100 k-points, spin-polarised): 2.6 min (bands at 52 k-points) and 3.5 min (bands at 33 k-points) on 16 vCPUs (Intel Xeon).", "Together these used 5.5 vCPU-hours."]}}